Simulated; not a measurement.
{"formula": "V2MnGa2", "space_group": "C2/m", "property": "altermagnetism and spin splitting", "method": {"name": "r²SCAN", "program": "dft", "known_error": "Its classing of a given order agreed with a second analysis for all 137 antiferromagnets in our tests, so it is as sure as the calculated order and structure."}, "notes": ["In the calculated order, spins are opposed in all of the V–V pairs at 2.56 Å and in all of the Mn–V pairs at 2.59 Å. The real crystal's pattern can be another.", "The remaining notes are on the crystal's structure and ground state.", "r²SCAN can give a metal moments that are too large, or that the real one lacks, and can choose the wrong order.", "r²SCAN's large moments on V made several metals' volumes over 5% too large in our tests."], "structure": {"cell": {"a": 9.121, "b": 3.229, "c": 6.542, "beta": 133.4}, "sites": [["V", "4i", 0.3971, 0, 0.6106], ["Mn", "2a", 0, 0, 0], ["Ga", "4i", 0.2026, 0, 0.7927]], "relaxed_in": "r²SCAN", "starting_structure": "a calculated one from the Alexandria database"}, "values": {"is_altermagnet": false, "largest_spin_moment_within_a_sphere_μB": 2.98}, "ground_state": {"method": "r²SCAN", "program": "dft", "energy_above_hull_meV_per_atom": 64, "magnetic_order": "antiferromagnetic"}, "notes_on_the_results": {"notes": ["It isn't an altermagnet, since a translation takes one spin's atoms to the other's, which makes the two spins' bands the same at every k-point. None of the orders that were searched is one."]}}